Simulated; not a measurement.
{"formula": "Tl3(CO3)F", "space_group": "P6_3/m", "property": "electronic permittivity and Born charges", "method": {"name": "HSE06 perturbation theory, with the ions held, on the structure from r²SCAN", "program": "dft", "known_error": "In our tests of HSE06 on 19 crystals without moments, the electronic permittivity was typically 2% from the measured one, and at worst 35% too low."}, "notes": ["The indices and the reflectance, at normal incidence, hold well below the gap and above the vibrations, and the polarisability is by Clausius and Mossotti's relation. A single permittivity is a mean over directions, and the single index and the reflectance follow from the mean electronic permittivity. The principal indices are listed lowest first, and the birefringence is their spread.", "Tensors have x along a and y in the plane of a and b, and a Born tensor is that of the atom at its site's listed position, with a row for each direction of the field.", "The values leave out spin–orbit coupling.", "The remaining notes are on the crystal's structure and ground state.", "The gap in r²SCAN is typically 20 to 30% too narrow, by our tests.", "With spin–orbit coupling a gap in r²SCAN is usually too narrow, so it needn't be nearer the real one than the gap without."], "caution": "Some of these results are doubtful; see the notes after them.", "values": {"electronic_permittivity": 4.01, "refractive_index": 2.0, "principal_refractive_indices": [1.881, 2.059, 2.059], "birefringence": 0.178, "reflectance_below_the_gap": 0.111, "electronic_polarisability_Å3_per_formula_unit": 17.6, "electronic_permittivity_tensor": [[4.24, 0, 0], [0, 4.24, 0], [0, 0, 3.54]], "born_charges_e": [{"site": "Tl", "mean": 1.86, "tensor": [[1.97, -0.24, 0], [-0.26, 2.08, 0], [0, 0, 1.54]]}, {"site": "C", "mean": 2.22, "tensor": [[3.34, 0.47, 0], [-0.47, 3.34, 0], [0, 0, -0.02]]}, {"site": "O", "mean": -1.98, "tensor": [[-2.78, 0.17, 0], [0.5, -2.19, 0], [0, 0, -0.98]]}, {"site": "F", "mean": -1.86, "tensor": [[-1.97, -0.02, 0], [0.02, -1.97, 0], [0, 0, -1.66]]}]}, "structure": {"cell": {"a": 7.516, "c": 6.011}, "sites": [["Tl", "6h", 0.3367, 0.0848, 0.25], ["C", "2c", "1/3", "2/3", 0.25], ["O", "6h", 0.1732, 0.6879, 0.25], ["F", "2b", 0, 0, 0]], "relaxed_in": "r²SCAN", "starting_structure": "a calculated one from the Materials Project"}, "ground_state": {"method": "r²SCAN", "program": "dft", "energy_above_hull_meV_per_atom": 6, "magnetic_order": "none"}, "notes_on_the_results": {"notes": ["Those differ slightly, which adds to the error of any difference between the runs, and can by itself fail a check.", "The field's first k-mesh was too coarse, so HSE06's response is from a finer one.", "The structure's stability wasn't tested in HSE06. In r²SCAN a vibration at Γ is imaginary, at 51i cm⁻¹.", "The remaining notes are on the crystal's structure and ground state.", "The crystal's relaxation began in space group P2_1/m with 16 atoms in the primitive cell, and ended within 0.03 Å of the higher symmetry of space group P6_3/m."]}, "run_times": {"this_property": ["HSE06 single point (16 atoms, 8 k-points): 10 s on 16 vCPUs (AMD EPYC).", "HSE06 DFPT permittivity and Born charges with their ground state (16 atoms, 8 k-points): 5.8 min on 16 vCPUs (AMD EPYC).", "r²SCAN DFPT permittivity and Born charges with their ground state (16 atoms, 8 k-points): 96 s on 4 vCPUs (Intel Xeon).", "r²SCAN DFPT permittivity and Born charges with their ground state (16 atoms, 36 k-points, further k-points of its own for the field's response): 34 s on 16 vCPUs (Intel Xeon).", "HSE06 DFPT permittivity and Born charges with their ground state (16 atoms, 36 k-points, further k-points of its own for the field's response): 64 s on 32 vCPUs (Intel Xeon).", "Together these used 2.4 vCPU-hours."]}}